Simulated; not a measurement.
{"material": "amorphous SiO₂/largely crystalline HfO₂ with an oxide layer of 75% Sr and 25% Nd", "family": "dipole layers between amorphous silica and largely crystalline hafnia", "design": {"dopant": "Nd", "codopant": "Sr", "share": 75}, "added_cations_1e14_per_cm2": {"Nd": 1.81, "Sr": 5.44}, "method": "Learned potentials made this structure. NEP89 quenched the two films, and PET-MAD relaxed them, and then, with every mass set to 25 u, melted the middle of the stack at 5000 K, held it at 3200 K for 4.5 ps, cooled it to 1400 K in 9 ps and then to 100 K, and relaxed it. r²SCAN in our DFT code at 500 eV (PAW, Γ point, dipole correction) then relaxed it for up to 12 steps, towards 0.12 eV/Å. Atoms tagged 0 stayed where the potentials put them, and those tagged 2 moved as one body. The undoped stacks' and crystalline oxides' values were calculated beforehand in our DFT code, with the same PAW files. A threshold shift is the vacuum step of a blank, which is the same stack with a layer of HfO₂, less this stack's. The learned potential is poor for open 4f shells, so it melted La in place of Nd, and only the DFT relaxation tells the two apart. There Nd is trivalent, with its 4f electrons held in the core, so their levels are left out of the gap.", "check_against_measurements": "This method missed its check: for six elements, differences between mean shifts were 0.32 V off, where 0.25 was allowed and predicting no change gives 0.44. That supports a large change's direction, and not its size. The other quantities are unchecked. No measured shift was compared for Nd. Measured with Sr alone, in other stacks: the most negative of five caps of unknown dose (Kirsch et al., Applied Physics Letters, 2008), whose shifts were 0.25 to 0.6 V in size (Sivasubramani et al., VLSI Symposium 2007).", "limits": "There is no silicon channel, gate metal or fixed charge, and the layer was put at the interface by hand. The potentials have no explicit long-range electrostatics. PET-MAD's energies favour large dipoles more than r²SCAN's do, so it probably exaggerates differences between layers. The slab's free faces can set its gap. The melt's height is fixed by an assumed volume for each oxide, which the added thickness mostly repeats.", "note": "This is one small glass. Its step scatters from glass to glass by 0.6 to 1.2 V, depending on the layer, so only the mean of many is a prediction. A state's shares are as our DFT code divides it among the atoms, and another division would give other shares.", "caution": "Some of these results are doubtful; see the notes after them.", "zero_of_the_shifts": "The blank only adds HfO₂ to HfO₂, which should shift nothing, yet its vacuum step lies 0.26 ± 0.05 V from that of the stack with no layer, for an unknown cause. So the zero of these shifts is unsure by about that much, and those from the blank were mostly more negative than the measured ones.", "threshold_shift_of_all_cells_V": {"mean": -0.955, "standard_error": 0.083, "cells": 128, "mean_from_the_stack_with_no_layer": -0.69}, "r2SCAN": {"vacuum_step_hafnia_less_silica_eV": 2.579, "slab_gap_eV": 2.641, "highest_filled_state_shares": {"Si": 0.0, "O": 0.95, "Hf": 0.05, "Sr": 0.0, "Nd": 0.0}, "lowest_empty_state_shares": {"Si": 0.32, "O": 0.65, "Hf": 0.0, "Sr": 0.02, "Nd": 0.0}, "threshold_shift_V": -2.975, "largest_force_left_eV_per_angstrom": 0.09, "dopants": {"Nd": {"effective_coordination_number": 5.74, "oxygen_bond_angstrom": 2.396, "share_of_its_oxygens_on_Si": 0.82, "share_of_its_oxygens_on_Hf": 0.27}, "Sr": {"effective_coordination_number": 6.28, "oxygen_bond_angstrom": 2.576, "share_of_its_oxygens_on_Si": 0.6, "share_of_its_oxygens_on_Hf": 0.47}}, "Si_O_Si_bridges": 40, "oxygens_on_one_Si": 17, "O_O_bonds": 0}, "structure_from_the_learned_potentials": {"cell_angstrom": [10.5, 10.5, 30.0], "elements": "Si O O Si Si Si Si O O Si Si O Si O O O O O O Si O O Si O O O O Si O Si O Si O O O O O O Si O O O Si O Si O Si Si O Si O Si Si O O Si O O O O O O O Si O Si O O O O O O O O O O Hf O O O O O O Hf Hf O Hf Hf Hf Hf O Hf O O Hf Hf Hf O O O O O O Hf Hf O O O O O O O Hf O O Hf O O O O O Hf O Hf O O O O O O O Hf O Hf O Hf Hf O O O Hf O Hf Hf Sr O O O Nd O Sr O O O Sr Sr Nd Sr O Sr O", "tags": "11100111110010101000110110011010100010101011100001110010100110110111010111121121121111111211121121112122112111212211122121112212122112112111221111111111111111111", "positions_angstrom": [[0.169, 5.99, 16.911], [3.25, 2.591, 10.585], [8.356, 9.268, 14.193], [3.596, 3.694, 6.568], [5.059, 10.08, 8.388], [7.617, 4.311, 12.254], [3.956, 4.285, 15.848], [10.203, 9.826, 16.179], [4.436, 2.743, 15.538], [3.386, 8.694, 13.433], [6.963, 6.134, 8.156], [6.933, 4.547, 8.446], [1.455, 7.342, 11.619], [4.485, 0.013, 5.178], [5.717, 2.633, 9.765], [4.47, 0.942, 7.692], [4.364, 7.852, 14.328], [0.477, 1.61, 7.835], [4.698, 9.013, 7.241], [1.615, 8.083, 7.027], [2.159, 2.348, 13.122], [10.117, 5.646, 9.344], [4.222, 6.594, 6.521], [4.475, 4.91, 10.506], [8.852, 4.292, 13.257], [10.227, 4.294, 7.178], [6.672, 10.283, 8.555], [5.323, 9.516, 11.434], [1.289, 0.979, 11.031], [5.058, 1.201, 6.175], [7.946, 3.628, 10.774], [3.952, 9.093, 5.777], [9.958, 10.394, 9.628], [4.401, 7.62, 5.241], [2.312, 8.982, 5.818], [0.42, 6.954, 6.955], [5.633, 7.903, 11.485], [8.428, 6.353, 7.453], [4.328, 3.514, 9.75], [5.656, 6.439, 7.264], [1.77, 6.158, 10.477], [4.059, 3.789, 8.116], [1.946, 2.374, 11.551], [4.165, 9.879, 12.505], [7.185, 3.238, 9.404], [4.502, 2.638, 5.724], [7.608, 0.792, 7.656], [0.862, 3.185, 7.652], [8.03, 2.126, 8.527], [7.163, 7.311, 11.141], [1.134, 8.741, 10.843], [0.827, 4.85, 10.139], [9.959, 5.845, 7.694], [2.048, 3.235, 6.552], [8.179, 8.409, 11.673], [10.395, 0.1, 8.089], [6.914, 7.057, 9.504], [1.39, 3.783, 9.079], [3.802, 5.15, 5.92], [4.62, 9.655, 9.902], [6.639, 10.335, 11.84], [8.996, 0.065, 7.227], [3.858, 1.796, 17.98], [8.234, 9.943, 12.658], [0.916, 9.347, 7.828], [0.328, 10.175, 10.98], [9.891, 10.04, 12.262], [0.492, 6.733, 12.704], [6.688, 1.162, 6.34], [0.894, 3.801, 11.417], [2.917, 7.122, 7.436], [7.232, 5.904, 11.888], [0.712, 9.246, 19.727], [1.208, 6.703, 19.983], [1.013, 1.167, 17.998], [6.807, 0.31, 24.822], [10.148, 2.684, 17.617], [8.85, 1.095, 17.488], [8.737, 6.086, 23.182], [6.25, 6.201, 21.957], [5.173, 5.319, 15.564], [10.001, 4.046, 22.44], [4.604, 0.045, 15.625], [8.841, 0.74, 15.298], [2.142, 5.451, 18.754], [1.547, 6.792, 17.193], [2.568, 8.349, 19.724], [4.657, 3.416, 18.948], [0.183, 2.479, 21.322], [5.334, 5.886, 23.691], [9.24, 7.703, 21.006], [5.689, 2.371, 21.821], [8.774, 5.309, 20.164], [3.647, 9.478, 23.65], [7.088, 10.267, 19.896], [10.395, 6.008, 21.728], [7.673, 7.664, 22.476], [3.961, 2.303, 20.592], [5.958, 10.333, 18.237], [3.746, 7.045, 18.74], [6.719, 4.888, 24.666], [7.078, 1.604, 15.597], [0.439, 7.587, 22.946], [5.567, 9.929, 23.631], [5.249, 6.435, 20.218], [6.708, 8.312, 20.617], [7.481, 2.753, 22.732], [3.71, 7.538, 21.323], [9.456, 6.728, 17.651], [3.549, 4.41, 17.475], [2.059, 2.549, 22.566], [1.463, 3.857, 20.165], [2.811, 0.621, 22.394], [6.132, 7.957, 23.802], [10.247, 5.901, 15.354], [8.289, 7.088, 19.201], [6.036, 4.244, 20.291], [6.452, 0.342, 22.014], [4.693, 4.173, 22.668], [3.445, 10.067, 20.692], [3.58, 6.618, 24.194], [2.882, 4.098, 21.741], [6.504, 6.397, 18.673], [9.946, 10.047, 18.286], [8.615, 9.344, 23.093], [9.959, 0.878, 22.537], [9.546, 2.667, 19.655], [8.972, 2.473, 24.771], [3.746, 4.982, 20.029], [1.908, 5.712, 22.159], [4.527, 1.364, 23.218], [2.67, 0.764, 19.19], [9.054, 0.007, 20.221], [8.249, 1.002, 23.652], [2.912, 9.587, 18.137], [10.248, 9.492, 21.738], [8.373, 4.129, 23.867], [8.257, 8.977, 18.43], [1.405, 1.023, 20.752], [8.615, 3.962, 17.539], [2.53, 7.745, 22.949], [1.526, 9.676, 22.698], [5.541, 1.217, 16.87], [7.777, 3.664, 19.336], [7.277, 4.182, 15.594], [2.037, 9.28, 14.07], [2.986, 7.576, 12.175], [6.215, 3.162, 17.791], [0.574, 4.16, 13.955], [2.723, 4.657, 14.851], [4.015, 7.008, 9.782], [0.68, 4.513, 17.504], [8.211, 0.999, 13.318], [10.228, 2.272, 15.491], [2.325, 0.905, 15.526], [4.649, 8.245, 16.743], [10.408, 8.163, 14.565], [5.637, 1.522, 13.565], [6.778, 1.867, 20.072], [4.611, 5.654, 13.207], [6.3, 3.782, 13.011]]}, "structure_after_r2SCAN": {"cell_angstrom": [10.5, 10.5, 30.0], "elements": "Si O O Si Si Si Si O O Si Si O Si O O O O O O Si O O Si O O O O Si O Si O Si O O O O O O Si O O O Si O Si O Si Si O Si O Si Si O O Si O O O O O O O Si O Si O O O O O O O O O O Hf O O O O O O Hf Hf O Hf Hf Hf Hf O Hf O O Hf Hf Hf O O O O O O Hf Hf O O O O O O O Hf O O Hf O O O O O Hf O Hf O O O O O O O Hf O Hf O Hf Hf O O O Hf O Hf Hf Sr O O O Nd O Sr O O O Sr Sr Nd Sr O Sr O", "tags": "11100111110010101000110110011010100010101011100001110010100110110111010111121121121111111211121121112122112111212211122121112212122112112111221111111111111111111", "positions_angstrom": [[-0.124, 6.178, 16.594], [3.268, 2.667, 10.648], [8.187, 9.4, 13.992], [3.596, 3.694, 6.568], [5.059, 10.08, 8.388], [7.62, 4.406, 12.156], [3.824, 4.488, 15.577], [10.096, 10.025, 15.885], [4.355, 2.976, 15.249], [3.297, 8.784, 13.338], [6.963, 6.134, 8.156], [6.933, 4.547, 8.446], [1.442, 7.419, 11.496], [4.485, 0.013, 5.178], [5.713, 2.645, 9.762], [4.47, 0.942, 7.692], [4.327, 8.001, 14.216], [0.477, 1.61, 7.835], [4.698, 9.013, 7.241], [1.615, 8.083, 7.027], [2.046, 2.344, 13.128], [10.121, 5.658, 9.33], [4.222, 6.594, 6.521], [4.513, 4.973, 10.433], [8.815, 4.318, 13.179], [10.227, 4.294, 7.178], [6.672, 10.283, 8.555], [5.27, 9.562, 11.408], [1.274, 1.06, 10.939], [5.058, 1.201, 6.175], [7.984, 3.68, 10.708], [3.952, 9.093, 5.777], [9.936, 10.424, 9.617], [4.401, 7.62, 5.241], [2.312, 8.982, 5.818], [0.42, 6.954, 6.955], [5.64, 7.956, 11.465], [8.428, 6.353, 7.453], [4.334, 3.548, 9.757], [5.656, 6.439, 7.264], [1.8, 6.213, 10.366], [4.059, 3.789, 8.116], [1.912, 2.428, 11.56], [4.054, 9.954, 12.385], [7.184, 3.24, 9.395], [4.502, 2.638, 5.724], [7.608, 0.792, 7.656], [0.862, 3.185, 7.652], [8.03, 2.126, 8.527], [7.179, 7.422, 11.054], [1.194, 8.827, 10.698], [0.851, 4.893, 10.122], [9.959, 5.845, 7.694], [2.048, 3.235, 6.552], [8.159, 8.608, 11.421], [10.395, 0.1, 8.089], [6.863, 7.12, 9.438], [1.39, 3.783, 9.079], [3.802, 5.15, 5.92], [4.574, 9.653, 9.863], [6.55, 10.435, 11.758], [8.996, 0.065, 7.227], [3.644, 1.958, 17.636], [8.191, 10.078, 12.482], [0.916, 9.347, 7.828], [0.355, 10.222, 10.947], [9.947, 10.006, 12.242], [0.381, 6.851, 12.491], [6.688, 1.162, 6.34], [0.913, 3.881, 11.419], [2.917, 7.122, 7.436], [7.372, 6.028, 11.78], [0.438, 9.39, 19.431], [0.942, 6.863, 19.658], [0.79, 1.341, 17.75], [6.522, 0.467, 24.497], [9.957, 2.874, 17.408], [8.657, 1.276, 17.178], [8.452, 6.244, 22.857], [5.95, 6.378, 21.627], [5.062, 5.518, 15.39], [9.716, 4.203, 22.116], [4.421, 0.224, 15.316], [8.728, 0.923, 15.04], [1.871, 5.629, 18.428], [1.203, 7.038, 16.912], [2.292, 8.528, 19.377], [4.409, 3.593, 18.621], [-0.096, 2.608, 21.058], [5.049, 6.044, 23.366], [8.965, 7.86, 20.682], [5.396, 2.537, 21.53], [8.457, 5.496, 19.835], [3.362, 9.635, 23.325], [6.838, 10.455, 19.612], [10.106, 6.171, 21.415], [7.388, 7.822, 22.151], [3.69, 2.482, 20.258], [5.746, 10.492, 17.924], [3.45, 7.214, 18.398], [6.434, 5.045, 24.341], [6.909, 1.715, 15.262], [0.154, 7.744, 22.621], [5.282, 10.086, 23.306], [4.959, 6.606, 19.894], [6.466, 8.494, 20.293], [7.196, 2.91, 22.407], [3.416, 7.715, 20.981], [9.098, 6.822, 17.296], [3.303, 4.58, 17.157], [1.774, 2.707, 22.242], [1.201, 4.008, 19.783], [2.526, 0.778, 22.069], [5.847, 8.114, 23.477], [10.04, 6.089, 15.019], [7.995, 7.282, 18.877], [5.767, 4.465, 19.925], [6.167, 0.499, 21.69], [4.408, 4.33, 22.344], [3.199, 10.24, 20.37], [3.295, 6.775, 23.869], [2.595, 4.264, 21.401], [6.178, 6.705, 18.314], [9.726, 10.219, 18.005], [8.33, 9.501, 22.768], [9.674, 1.035, 22.212], [9.276, 2.814, 19.388], [8.686, 2.631, 24.446], [3.468, 5.152, 19.701], [1.622, 5.87, 21.834], [4.242, 1.521, 22.893], [2.462, 0.972, 18.91], [8.797, 0.179, 19.907], [7.964, 1.159, 23.327], [2.654, 9.798, 17.813], [9.968, 9.629, 21.438], [8.088, 4.286, 23.542], [8.042, 9.157, 18.086], [1.146, 1.184, 20.434], [8.411, 4.111, 17.283], [2.245, 7.902, 22.624], [1.24, 9.834, 22.373], [5.358, 1.391, 16.562], [7.521, 3.813, 19.042], [7.097, 4.284, 15.358], [1.892, 9.3, 13.888], [2.962, 7.635, 12.076], [6.0, 3.306, 17.497], [0.497, 4.23, 13.904], [2.658, 4.906, 14.514], [4.038, 7.066, 9.75], [0.457, 4.691, 17.094], [8.276, 1.156, 13.002], [10.11, 2.458, 15.266], [2.064, 0.838, 15.458], [4.683, 8.394, 16.601], [10.259, 8.31, 14.313], [5.38, 1.701, 13.332], [6.492, 2.045, 19.776], [4.586, 5.829, 13.072], [6.236, 3.942, 12.813]]}, "notes_on_the_results": {"known_limit": "Where our DFT code holds a lanthanide's 4f shell in the core, it uses pslibrary's PAW files with an added f projector. That projector was set by agreement with VASP, so a repeat in VASP isn't wholly independent. "}, "run_times": ["melt and quench of 2 cells with the learned potential PET-MAD, 64 runs (161 atoms): 1,930 to 5,712 s each on 4 vCPUs (AMD EPYC, Intel Xeon).", "r²SCAN relaxation in our DFT code, 128 runs (161 atoms): 146 to 1,354 s each on 16 vCPUs (AMD EPYC, Intel Xeon).", "HSE06 single point in our DFT code, 4 runs (161 atoms): 535 to 1,103 s each on 16 vCPUs (AMD EPYC, Intel Xeon)."]}